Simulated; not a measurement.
{"formula": "Li6VCl8", "space_group": "Fm-3m", "property": "phonon spectrum", "method": {"name": "harmonic phonons by finite displacements in r²SCAN+U", "program": "The DFT code for the forces and phonopy 4.13 for the interpolation, with our own scripts for the force constants and sums", "known_error": "In our tests of r²SCAN on magnetic insulators, mostly with a U, the highest optical frequency at Γ, without any longitudinal shift, was typically 1% from the measured one and at worst 35% (17 crystals), and the entropy, which lacks the spins' part, up to 22% too low (4)."}, "notes": ["The force constants are from frozen waves at 4 distinct wavevectors, on a superlattice that is at least 14 Å across.", "Its magnetic state has less symmetry than its space group, as has any distortion that comes with it, which can split modes, and where it makes two kinds of one named point, the softer is listed.", "The LO–TO splitting is from Born charges and ε∞ found by perturbation theory with PBEsol+U, on the crystal as relaxed in PBEsol+U, with a U of 2.4 eV on V, so the longitudinal modes and the highest frequency are less sure than the rest.", "The sums over the modes are given whether or not the crystal survives to each temperature, and leave out anharmonicity, thermal expansion and the spins' part.", "An instability between the calculated wavevectors could be missed, as could a weak one to a uniform strain.", "The Debye temperature is that of a Debye spectrum with the same mean frequency, and can lie far from the usual one, which rests on the sound waves.", "The dispersion's lines are in the reciprocal axes of the conventional cell, and run from Γ up to the wave that doubles the primitive cell. A point with * is interpolated, which is least sure for the lowest branches, and can make a real mode imaginary. At ζ = 0 the longitudinal modes have their shift for that direction. The moments make some equivalent directions unlike. Each line is only one of those, and its indices don't say which.", "The remaining notes are on the crystal's structure and ground state.", "In our tests on five chlorides and bromides, the gap in r²SCAN with a U was up to 1.5 eV too narrow.", "r²SCAN+U can choose the wrong magnetic order, or give one to a crystal that really has none."], "values": {"has_imaginary_modes": false, "highest_frequency_cm-1": 398, "optical_frequencies_at_gamma_cm-1": [111, 111, 111, 113, 113, 113, 120, 120, 120, 129, 129, 130, 182, 182, 182, 187, 187, 187, 194, 194, 194, 195, 195, 197, 197, 207, 207, 207, 212, 212, 212, 219, 219, 220, 246, 257, 257, 257, 355, 355, 355, 398], "frequencies_at_zone_boundary_cm-1": {"L": [62, 62, 91, 91, 104, 111, 119, 119, 138, 138, 140, 147, 149, 157, 157, 169, 174, 176, 178, 178, 186, 186, 191, 192, 193, 193, 201, 201, 207, 207, 212, 214, 214, 237, 246, 247, 247, 264, 264, 300, 302, 302, 303, 366, 374], "X": [80, 80, 89, 89, 105, 111, 119, 119, 141, 141, 145, 150, 157, 160, 160, 171, 174, 174, 177, 182, 183, 183, 184, 184, 194, 199, 202, 204, 204, 205, 205, 206, 222, 222, 233, 244, 244, 251, 269, 303, 309, 309, 310, 342, 349]}, "dispersion_cm-1": {"(ζ, 0, 0)": {"ζ = 0": [0, 0, 0, 111, 111, 111, 113, 113, 113, 120, 120, 121, 129, 129, 130, 182, 182, 182, 187, 187, 192, 194, 194, 195, 195, 197, 197, 207, 207, 207, 212, 212, 212, 217, 219, 220, 246, 247, 257, 257, 352, 355, 355, 363, 398], "ζ = 1/2*": [49, 49, 72, 105, 105, 111, 116, 116, 127, 130, 131, 131, 142, 142, 146, 180, 182, 182, 184, 185, 185, 194, 196, 196, 197, 197, 197, 199, 202, 205, 212, 212, 219, 219, 231, 239, 244, 254, 254, 259, 333, 333, 343, 359, 373], "ζ = 1": [80, 80, 89, 89, 105, 111, 119, 119, 141, 141, 145, 150, 157, 160, 160, 171, 174, 174, 177, 182, 183, 183, 184, 184, 194, 199, 202, 204, 204, 205, 205, 206, 222, 222, 233, 244, 244, 251, 269, 303, 309, 309, 310, 342, 349]}, "(ζ, ζ, 0)": {"ζ = 0": [0, 0, 0, 111, 111, 111, 113, 113, 113, 120, 120, 121, 129, 129, 130, 182, 182, 182, 187, 187, 192, 194, 194, 195, 195, 197, 197, 207, 207, 207, 212, 212, 212, 217, 219, 220, 246, 247, 257, 257, 352, 355, 355, 363, 398], "ζ = 1/2*": [59, 70, 90, 99, 103, 104, 125, 126, 129, 131, 133, 142, 148, 149, 161, 175, 178, 179, 181, 183, 184, 187, 190, 192, 193, 198, 201, 203, 204, 205, 210, 213, 217, 235, 235, 237, 249, 262, 263, 274, 308, 310, 345, 355, 362], "ζ = 1": [80, 80, 89, 89, 105, 111, 119, 119, 141, 141, 145, 150, 157, 160, 160, 171, 174, 174, 177, 182, 183, 183, 184, 184, 194, 199, 202, 204, 204, 205, 205, 206, 222, 222, 233, 244, 244, 251, 269, 303, 309, 309, 310, 342, 349]}, "(ζ, ζ, ζ)": {"ζ = 0": [0, 0, 0, 111, 111, 111, 113, 113, 113, 120, 120, 121, 129, 129, 130, 182, 182, 182, 187, 187, 192, 194, 194, 195, 195, 197, 197, 207, 207, 207, 212, 212, 212, 217, 219, 220, 246, 247, 257, 257, 352, 355, 355, 363, 398], "ζ = 1/4*": [39, 39, 69, 103, 103, 111, 117, 117, 125, 127, 127, 134, 135, 143, 143, 180, 181, 182, 186, 186, 187, 192, 192, 194, 196, 197, 202, 202, 205, 205, 212, 216, 216, 226, 226, 234, 242, 252, 257, 257, 335, 335, 349, 364, 382], "ζ = 1/2": [62, 62, 91, 91, 104, 111, 119, 119, 138, 138, 140, 147, 149, 157, 157, 169, 174, 176, 178, 178, 186, 186, 191, 192, 193, 193, 201, 201, 207, 207, 212, 214, 214, 237, 246, 247, 247, 264, 264, 300, 302, 302, 303, 366, 374]}}, "density_of_states": {"bin_width_cm-1": 20, "percent_of_modes": [0, 0, 1, 3, 4, 6, 10, 7, 8, 19, 14, 5, 6, 3, 2, 3, 2, 3, 2, 0]}, "mean_frequency_cm-1": 193, "mean_frequency_by_element_cm-1": {"Li": 233, "V": 211, "Cl": 161}, "debye_temperature_of_the_mean_frequency_K": 370, "widest_gap_cm-1": 0, "zero_point_energy_meV_per_atom": 35.9, "vibrational_free_energy_meV_per_atom": {"50 K": 36, "100 K": 33, "200 K": 18, "298 K": -8, "600 K": -130, "1000 K": -350}, "vibrational_entropy_J_per_K_mol_atoms": {"50 K": 2.0, "100 K": 8.4, "200 K": 20.8, "298 K": 29.6, "600 K": 46.3, "1000 K": 58.9}, "isochoric_heat_capacity_J_per_K_mol_atoms": {"50 K": 5.0, "100 K": 13.9, "200 K": 21.0, "298 K": 23.0, "600 K": 24.4, "1000 K": 24.8}, "isochoric_specific_heat_at_298_K_J_per_g_K": 0.919, "mean_on_site_force_constant_N_per_m": {"Li": 24, "V": 161, "Cl": 61}, "rms_displacement_along_one_axis_at_298_K_Å": {"Li": 0.167, "V": 0.101, "Cl": 0.117}, "rms_displacement_along_one_axis_at_0_K_Å": {"Li": 0.107, "V": 0.047, "Cl": 0.059}}, "structure": {"cell": {"a": 10.26}, "sites": [["Li", "24d", 0, 0.25, 0.25], ["V", "4a", 0, 0, 0], ["Cl", "8c", 0.25, 0.25, 0.25], ["Cl", "24e", 0.2429, 0, 0]], "relaxed_in": "r²SCAN+U (U = 1 eV on V)", "starting_structure": "a measured one from the Crystallography Open Database"}, "ground_state": {"method": "r²SCAN+U", "program": "dft", "energy_above_hull_meV_per_atom": 0, "magnetic_order": "antiferromagnetic"}, "notes_on_the_results": {"notes": ["The optical frequencies at Γ are without the shift of the longitudinal modes, which takes none above the highest.", "The zone's boundary is listed only where a wave doubles the cell. The softest mode there has 74% of its kinetic energy on Cl and 21% on V, and moves the atoms mostly across the wavevector. V moves furthest.", "The spectrum has no gap wider than 6 cm⁻¹.", "The forces are those of its calculated antiferromagnetic order at 0 K.", "The remaining notes are on the crystal's structure and ground state.", "The spins lie 7.3 Å or more apart and hardly couple, so they would be paramagnetic at all but the lowest temperatures."]}, "run_times": {"this_property": ["r²SCAN+U single point (30 atoms, 32 k-points, spin-polarised): 41 s on 4 vCPUs (AMD EPYC).", "r²SCAN+U single point, 41 runs (spin-polarised): from 11 s (30 atoms, 32 k-points) to 35 s (60 atoms, 16 k-points) on 16 vCPUs (AMD EPYC), summing to 15 min.", "PBEsol+U single point (30 atoms, 36 k-points, spin-polarised): 15 s on 4 vCPUs (AMD EPYC).", "PBEsol+U single point (30 atoms, 72 k-points, spin-polarised): 15 s on 16 vCPUs (AMD EPYC).", "PBEsol+U relaxation (30 atoms, 36 k-points, spin-polarised, 5 steps): 10 s on 16 vCPUs (AMD EPYC).", "PBEsol+U single point with band energies, 2 runs (30 atoms, 72 k-points, spin-polarised): 8 s (bands at 3 k-points) and 43 s (bands at 29 k-points) on 16 vCPUs (AMD EPYC).", "PBEsol+U DFPT permittivity and Born charges with their ground state (30 atoms, 36 k-points, further k-points of its own for the field's response, spin-polarised): 40 s on 16 vCPUs (AMD EPYC).", "phonopy, phonon spectrum and thermal properties from given force constants (15 atoms): 5 s on 4 vCPUs (AMD EPYC).", "phonopy, phonon density of states from given force constants (15 atoms): 3 s on 4 vCPUs (AMD EPYC).", "phonopy, phonon dispersion from given force constants (15 atoms): 2 s on 4 vCPUs (AMD EPYC).", "Together these used 4.7 vCPU-hours."]}}